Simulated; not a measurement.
{"series": "ZrO2 with n La on cation sites, n Gd on cation sites and n anion vacancies, in a cell of 32 formula units, stress-free", "what_changes": "the number n", "about": "These values are gathered from the members' own records, and the series may have further members that aren't given here. A pair of members is compared in the methods that have both. The methods disagree on it if two put it in opposite orders, each by more than any stated margin, and it's otherwise too close to tell if one is within that margin. Signs are counted likewise. A percentage is null where the mean size is within the margin. Agreement between methods doesn't show that they're right.", "quantities": [{"quantity": "the monoclinic (P2₁/c) phase's energy over the polar phase's, in meV per formula unit", "methods_and_checks": ["DFT, from structures that the learned potential PET-MAD proposed. Each semilocal functional has its own relaxations, and any other method is a single point on those of r²SCAN+rVV10. The nearest checks against measurements follow, for r²SCAN+rVV10. The tetragonal phase's energy over the monoclinic's at 0 K, against the heats of that change in hot HfO2 and ZrO2: 28% too high on 2 values (mark 30%); the change is 98% off. This missed our marks. Whether the dopants with which one lab found a high remanent polarisation (Y, La, Sr, Ba, Nd, Sm and Er) favour polar over monoclinic HfO2, at 6.25%, more than those with a low one (Al, Ga, In, Mg, Co and Ni): 42 of 42 pairs go the right way. This met our marks. The order within either group wasn't tested. Which way HfO2's phases move with more Y, Sr, Ba, Mg or Ce, against experiment: 5 of 6 go the right way. This met our marks. The wrong one is Mg's."], "members": [{"member": "n = 0 (Zr32O64)", "r²SCAN+rVV10": -34.2, "r²SCAN": -50.4, "PBEsol": -52.7, "LDA": -39.5, "HSE06": -62.7, "RPA@r²SCAN": -39.3}, {"member": "n = 1 (Zr30LaGdO63)", "r²SCAN+rVV10": -15.4, "r²SCAN": -31.2, "PBEsol": -33.0, "LDA": -19.2, "HSE06": -43.0}, {"member": "n = 2 (Zr28La2Gd2O62)", "note": "The polar phase isn't kept in LDA. Its own record lists a doubt. The cell that is listed as the polar phase is strongly distorted, and lies 30% of the way to the tetragonal phase.", "r²SCAN": -13.7, "PBEsol": -14.3, "HSE06": -23.6}]}, {"quantity": "the tetragonal (P4₂/nmc) phase's energy over the polar phase's, in meV per formula unit", "methods_and_checks": ["DFT, from structures that the learned potential PET-MAD proposed. Each semilocal functional has its own relaxations, and any other method is a single point on those of r²SCAN+rVV10. The nearest checks against measurements follow, for r²SCAN+rVV10. The tetragonal phase's energy over the monoclinic's at 0 K, against the heats of that change in hot HfO2 and ZrO2: 28% too high on 2 values (mark 30%); the change is 98% off. This missed our marks. Whether the dopants with which one lab found a high remanent polarisation (Y, La, Sr, Ba, Nd, Sm and Er) favour polar over monoclinic HfO2, at 6.25%, more than those with a low one (Al, Ga, In, Mg, Co and Ni): 42 of 42 pairs go the right way. This met our marks. The order within either group wasn't tested. Which way HfO2's phases move with more Y, Sr, Ba, Mg or Ce, against experiment: 5 of 6 go the right way. This met our marks. The wrong one is Mg's."], "members": [{"member": "n = 0 (Zr32O64)", "r²SCAN+rVV10": 26.8, "r²SCAN": 30.4, "PBEsol": 26.0, "LDA": 10.1, "HSE06": 31.7, "RPA@r²SCAN": 24.3}, {"member": "n = 1 (Zr30LaGdO63)", "r²SCAN+rVV10": 0.7, "r²SCAN": 4.5, "PBEsol": 0.0, "LDA": -16.4, "HSE06": 3.3}, {"member": "n = 2 (Zr28La2Gd2O62)", "note": "The polar phase isn't kept in LDA. Its own record lists a doubt. The cell that is listed as the polar phase is strongly distorted, and lies 30% of the way to the tetragonal phase.", "r²SCAN": -26.8, "PBEsol": -33.0, "HSE06": -27.3}]}, {"quantity": "the polar phase's gap, in eV", "methods_and_checks": ["DFT, from structures that the learned potential PET-MAD proposed. Each semilocal functional has its own relaxations, and any other method is a single point on those of r²SCAN+rVV10. The gap counts a defect's level. The nearest checks against measurements follow. The HSE06 gap, against a film of Hf0.5Zr0.5O2: 6% too high on 1 value (mark 10%). This met our marks."], "members": [{"member": "n = 0 (Zr32O64)", "r²SCAN+rVV10": 4.4, "r²SCAN": 4.4, "PBEsol": 3.87, "LDA": 3.9, "HSE06": 5.52, "G₀W₀@r²SCAN": 5.76}, {"member": "n = 1 (Zr30LaGdO63)", "r²SCAN+rVV10": 3.8, "r²SCAN": 3.83, "PBEsol": 3.36, "LDA": 3.34, "HSE06": 4.86}, {"member": "n = 2 (Zr28La2Gd2O62)", "note": "The polar phase isn't kept in LDA. Its own record lists a doubt. The cell that is listed as the polar phase is strongly distorted, and lies 30% of the way to the tetragonal phase.", "r²SCAN+rVV10": 4.1, "r²SCAN": 4.11, "PBEsol": 3.63, "HSE06": 5.2}], "agreement": {"margin": 0.03, "all methods": {"on_each_member's_sign": {"agree": 3, "disagree": 0}, "on_each_pair's_order": {"agree": 3, "disagree": 0}}, "r²SCAN against r²SCAN+rVV10": {"on_each_member's_sign": {"agree": 3, "disagree": 0}, "on_each_pair's_order": {"agree": 3, "disagree": 0}, "mean_difference": 0.0133, "mean_absolute_difference_as_percent_of_the_mean_size": 0.3, "mean_absolute_difference_in_changes_between_members_as_percent_of_their_mean_size": 5.0}, "PBEsol against r²SCAN+rVV10": {"on_each_member's_sign": {"agree": 3, "disagree": 0}, "on_each_pair's_order": {"agree": 3, "disagree": 0}, "mean_difference": -0.48, "mean_absolute_difference_as_percent_of_the_mean_size": 11.7, "mean_absolute_difference_in_changes_between_members_as_percent_of_their_mean_size": 15.0}, "HSE06 against r²SCAN+rVV10": {"on_each_member's_sign": {"agree": 3, "disagree": 0}, "on_each_pair's_order": {"agree": 3, "disagree": 0}, "mean_difference": 1.09, "mean_absolute_difference_as_percent_of_the_mean_size": 26.7, "mean_absolute_difference_in_changes_between_members_as_percent_of_their_mean_size": 10.0}, "LDA against r²SCAN+rVV10": {"on_each_member's_sign": {"agree": 2, "disagree": 0}, "on_each_pair's_order": {"agree": 1, "disagree": 0}, "mean_difference": -0.48, "mean_absolute_difference_as_percent_of_the_mean_size": 11.7, "mean_absolute_difference_in_changes_between_members_as_percent_of_their_mean_size": 6.7}}}, {"quantity": "the barrier to uniform reversal by the tetragonal structure, in meV per formula unit", "methods_and_checks": ["DFT, from structures that the learned potential PET-MAD proposed. Each semilocal functional has its own relaxations, and any other method is a single point on those of r²SCAN+rVV10. A barrier is its top over the starting state, so it leaves out the larger climb from any lower structure on the way. Barriers have no measured values. The nearest checks against measurements follow, for r²SCAN+rVV10. The steepest slope of a uniform reversal's energy against its polarisation, on the route where it's least, against the coercive fields along c of (111) HfO2 films with Ce, Y or Zr: 7.7 times as large on 5 values (mark 50%). This missed our marks. Films switch by nuclei and moving walls."], "members": [{"member": "n = 0 (Zr32O64)", "r²SCAN+rVV10": 42.2, "r²SCAN": 40.8, "PBEsol": 41.5, "LDA": 39.0, "HSE06": 41.1, "RPA@r²SCAN": 45.6}, {"member": "n = 1 (Zr30LaGdO63)", "r²SCAN+rVV10": 37.7, "r²SCAN": 35.9, "PBEsol": 34.7, "LDA": 33.3, "HSE06": 33.4}, {"member": "n = 2 (Zr28La2Gd2O62)", "note": "No value, as the reversed state distorted past our own limits for counting it as that phase, or changed its variant."}], "agreement": {"margin": 2.0, "all methods": {"on_each_member's_sign": {"agree": 2, "disagree": 0}, "on_each_pair's_order": {"agree": 1, "disagree": 0}}, "r²SCAN against r²SCAN+rVV10": {"on_each_member's_sign": {"agree": 2, "disagree": 0}, "on_each_pair's_order": {"agree": 1, "disagree": 0}, "mean_difference": -1.6, "mean_absolute_difference_as_percent_of_the_mean_size": 4.0, "mean_absolute_difference_in_changes_between_members_as_percent_of_their_mean_size": 8.9}, "PBEsol against r²SCAN+rVV10": {"on_each_member's_sign": {"agree": 2, "disagree": 0}, "on_each_pair's_order": {"agree": 1, "disagree": 0}, "mean_difference": -1.85, "mean_absolute_difference_as_percent_of_the_mean_size": 4.6, "mean_absolute_difference_in_changes_between_members_as_percent_of_their_mean_size": 51.1}, "LDA against r²SCAN+rVV10": {"on_each_member's_sign": {"agree": 2, "disagree": 0}, "on_each_pair's_order": {"agree": 1, "disagree": 0}, "mean_difference": -3.8, "mean_absolute_difference_as_percent_of_the_mean_size": 9.5, "mean_absolute_difference_in_changes_between_members_as_percent_of_their_mean_size": 26.7}, "HSE06 against r²SCAN+rVV10": {"on_each_member's_sign": {"agree": 2, "disagree": 0}, "on_each_pair's_order": {"agree": 1, "disagree": 0}, "mean_difference": -2.7, "mean_absolute_difference_as_percent_of_the_mean_size": 6.8, "mean_absolute_difference_in_changes_between_members_as_percent_of_their_mean_size": 71.1}}}, {"quantity": "the barrier to uniform reversal across the cation planes, in meV per formula unit", "methods_and_checks": ["DFT, from structures that the learned potential PET-MAD proposed. Each semilocal functional has its own relaxations, and any other method is a single point on those of r²SCAN+rVV10. A barrier is its top over the starting state, so it leaves out the larger climb from any lower structure on the way. Barriers have no measured values. The nearest checks against measurements follow, for r²SCAN+rVV10. The steepest slope of a uniform reversal's energy against its polarisation, on the route where it's least, against the coercive fields along c of (111) HfO2 films with Ce, Y or Zr: 7.7 times as large on 5 values (mark 50%). This missed our marks. Films switch by nuclei and moving walls."], "members": [{"member": "n = 0 (Zr32O64)", "r²SCAN+rVV10": 129.1, "r²SCAN": 142.4, "PBEsol": 134.8, "LDA": 130.7, "HSE06": 163.8, "RPA@r²SCAN": 144.0}, {"member": "n = 1 (Zr30LaGdO63)", "r²SCAN+rVV10": 121.8, "r²SCAN": 132.7, "PBEsol": 125.4, "LDA": 123.5, "HSE06": 151.0}, {"member": "n = 2 (Zr28La2Gd2O62)", "note": "No value, as the reversed state relaxed to a structure nearer to the tetragonal phase."}], "agreement": {"margin": 2.0, "all methods": {"on_each_member's_sign": {"agree": 2, "disagree": 0}, "on_each_pair's_order": {"agree": 1, "disagree": 0}}, "r²SCAN against r²SCAN+rVV10": {"on_each_member's_sign": {"agree": 2, "disagree": 0}, "on_each_pair's_order": {"agree": 1, "disagree": 0}, "mean_difference": 12.1, "mean_absolute_difference_as_percent_of_the_mean_size": 9.6, "mean_absolute_difference_in_changes_between_members_as_percent_of_their_mean_size": 32.9}, "PBEsol against r²SCAN+rVV10": {"on_each_member's_sign": {"agree": 2, "disagree": 0}, "on_each_pair's_order": {"agree": 1, "disagree": 0}, "mean_difference": 4.65, "mean_absolute_difference_as_percent_of_the_mean_size": 3.7, "mean_absolute_difference_in_changes_between_members_as_percent_of_their_mean_size": 28.8}, "LDA against r²SCAN+rVV10": {"on_each_member's_sign": {"agree": 2, "disagree": 0}, "on_each_pair's_order": {"agree": 1, "disagree": 0}, "mean_difference": 1.65, "mean_absolute_difference_as_percent_of_the_mean_size": 1.3, "mean_absolute_difference_in_changes_between_members_as_percent_of_their_mean_size": 1.4}, "HSE06 against r²SCAN+rVV10": {"on_each_member's_sign": {"agree": 2, "disagree": 0}, "on_each_pair's_order": {"agree": 1, "disagree": 0}, "mean_difference": 32.0, "mean_absolute_difference_as_percent_of_the_mean_size": 25.5, "mean_absolute_difference_in_changes_between_members_as_percent_of_their_mean_size": 75.3}}}, {"quantity": "the barrier on the lowest free path found, in meV per formula unit", "methods_and_checks": ["DFT, from structures that the learned potential PET-MAD proposed. Each semilocal functional has its own relaxations, and any other method is a single point on those of r²SCAN+rVV10. A barrier is its top over the starting state, so it leaves out the larger climb from any lower structure on the way. On a free path the rows of atoms needn't reverse in step, so its barrier depends on the cell's size. The main method is r²SCAN+rVV10. The other methods have only the saddle that is highest in the main one. Barriers have no measured values. The nearest checks against measurements follow, for r²SCAN+rVV10. The steepest slope of a uniform reversal's energy against its polarisation, on the route where it's least, against the coercive fields along c of (111) HfO2 films with Ce, Y or Zr: 7.7 times as large on 5 values (mark 50%). This missed our marks. Films switch by nuclei and moving walls."], "members": [{"member": "n = 0 (Zr32O64)", "note": "Its rows are in step at its top.", "r²SCAN+rVV10": 42.2, "r²SCAN": 40.8, "PBEsol": 41.6, "LDA": 38.3, "HSE06": 40.9}, {"member": "n = 1 (Zr30LaGdO63)", "note": "Its own record lists a doubt. In r²SCAN and PBEsol no saddle was found near the free path's top, so it has no value there.", "r²SCAN+rVV10": 32.7, "LDA": 27.2, "HSE06": 28.8}, {"member": "n = 2 (Zr28La2Gd2O62)", "note": "No value, for a reason that its own record gives."}], "agreement": {"margin": 2.0, "all methods": {"on_each_member's_sign": {"agree": 2, "disagree": 0}, "on_each_pair's_order": {"agree": 1, "disagree": 0}}, "LDA against r²SCAN+rVV10": {"on_each_member's_sign": {"agree": 2, "disagree": 0}, "on_each_pair's_order": {"agree": 1, "disagree": 0}, "mean_difference": -4.7, "mean_absolute_difference_as_percent_of_the_mean_size": 12.6, "mean_absolute_difference_in_changes_between_members_as_percent_of_their_mean_size": 16.8}, "HSE06 against r²SCAN+rVV10": {"on_each_member's_sign": {"agree": 2, "disagree": 0}, "on_each_pair's_order": {"agree": 1, "disagree": 0}, "mean_difference": -2.6, "mean_absolute_difference_as_percent_of_the_mean_size": 6.9, "mean_absolute_difference_in_changes_between_members_as_percent_of_their_mean_size": 27.4}}}, {"quantity": "the polarisation that reverses by the tetragonal structure, in μC/cm²", "methods_and_checks": ["DFT, from structures that the learned potential PET-MAD proposed. Each semilocal functional has its own relaxations, and any other method is a single point on those of r²SCAN+rVV10. The nearest checks against measurements follow, for r²SCAN+rVV10. The polarisation by the tetragonal route, against spontaneous ones inferred from Y-doped HfO2 films: 12% off on 3 values (mark 20%). This met our marks. That polarisation, against √3 times the remanent one of (111) HfO2 films with Ce, Y or Zr: 2.1 times as large on 5 values (mark 20%); the changes are 46% off; 2 of 2 go the right way. This missed our marks. A remanent value counts only the part of a film that is polar and switches."], "members": [{"member": "n = 0 (Zr32O64)", "r²SCAN+rVV10": 53.7, "r²SCAN": 51.7, "PBEsol": 54.5, "LDA": 56.4}, {"member": "n = 1 (Zr30LaGdO63)", "r²SCAN+rVV10": 47.3, "r²SCAN": 45.4, "PBEsol": 47.9, "LDA": 49.2}, {"member": "n = 2 (Zr28La2Gd2O62)", "note": "No value, as the reversed state distorted past our own limits for counting it as that phase, or changed its variant."}], "agreement": {"margin": 0.3, "all methods": {"on_each_member's_sign": {"agree": 2, "disagree": 0}, "on_each_pair's_order": {"agree": 1, "disagree": 0}}, "r²SCAN against r²SCAN+rVV10": {"on_each_member's_sign": {"agree": 2, "disagree": 0}, "on_each_pair's_order": {"agree": 1, "disagree": 0}, "mean_difference": -1.95, "mean_absolute_difference_as_percent_of_the_mean_size": 3.9, "mean_absolute_difference_in_changes_between_members_as_percent_of_their_mean_size": 1.6}, "PBEsol against r²SCAN+rVV10": {"on_each_member's_sign": {"agree": 2, "disagree": 0}, "on_each_pair's_order": {"agree": 1, "disagree": 0}, "mean_difference": 0.7, "mean_absolute_difference_as_percent_of_the_mean_size": 1.4, "mean_absolute_difference_in_changes_between_members_as_percent_of_their_mean_size": 3.1}, "LDA against r²SCAN+rVV10": {"on_each_member's_sign": {"agree": 2, "disagree": 0}, "on_each_pair's_order": {"agree": 1, "disagree": 0}, "mean_difference": 2.3, "mean_absolute_difference_as_percent_of_the_mean_size": 4.6, "mean_absolute_difference_in_changes_between_members_as_percent_of_their_mean_size": 12.5}}}, {"quantity": "the polarisation that reverses across the cation planes, in μC/cm²", "methods_and_checks": ["DFT, from structures that the learned potential PET-MAD proposed. Each semilocal functional has its own relaxations, and any other method is a single point on those of r²SCAN+rVV10. The nearest checks against measurements follow, for r²SCAN+rVV10. The polarisation by the tetragonal route, against spontaneous ones inferred from Y-doped HfO2 films: 12% off on 3 values (mark 20%). This met our marks. That polarisation, against √3 times the remanent one of (111) HfO2 films with Ce, Y or Zr: 2.1 times as large on 5 values (mark 20%); the changes are 46% off; 2 of 2 go the right way. This missed our marks. A remanent value counts only the part of a film that is polar and switches."], "members": [{"member": "n = 0 (Zr32O64)", "r²SCAN+rVV10": 66.5, "r²SCAN": 67.8, "PBEsol": 66.2, "LDA": 66.1}, {"member": "n = 1 (Zr30LaGdO63)", "r²SCAN+rVV10": 65.0, "r²SCAN": 66.6, "PBEsol": 65.4, "LDA": 65.3}, {"member": "n = 2 (Zr28La2Gd2O62)", "note": "No value, as the reversed state relaxed to a structure nearer to the tetragonal phase."}], "agreement": {"margin": 0.3, "all methods": {"on_each_member's_sign": {"agree": 2, "disagree": 0}, "on_each_pair's_order": {"agree": 1, "disagree": 0}}, "r²SCAN against r²SCAN+rVV10": {"on_each_member's_sign": {"agree": 2, "disagree": 0}, "on_each_pair's_order": {"agree": 1, "disagree": 0}, "mean_difference": 1.45, "mean_absolute_difference_as_percent_of_the_mean_size": 2.2, "mean_absolute_difference_in_changes_between_members_as_percent_of_their_mean_size": 20.0}, "PBEsol against r²SCAN+rVV10": {"on_each_member's_sign": {"agree": 2, "disagree": 0}, "on_each_pair's_order": {"agree": 1, "disagree": 0}, "mean_difference": 0.05, "mean_absolute_difference_in_changes_between_members_as_percent_of_their_mean_size": 46.7}, "LDA against r²SCAN+rVV10": {"on_each_member's_sign": {"agree": 2, "disagree": 0}, "on_each_pair's_order": {"agree": 1, "disagree": 0}, "mean_difference": -0.05, "mean_absolute_difference_in_changes_between_members_as_percent_of_their_mean_size": 46.7}}}]}